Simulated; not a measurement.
{"material": "amorphous SiO₂/largely crystalline HfO₂ with an oxide layer of 75% Ca and 25% Ra", "family": "dipole layers between amorphous silica and largely crystalline hafnia", "design": {"dopant": "Ca", "codopant": "Ra", "share": 25}, "added_cations_1e14_per_cm2": {"Ca": 5.44, "Ra": 1.81}, "method": "Learned potentials made this structure. NEP89 quenched the two films, and PET-MAD relaxed them, and then, with every mass set to 25 u, melted the middle of the stack at 5000 K, held it at 3200 K for 4.5 ps, cooled it to 1400 K in 9 ps and then to 100 K, and relaxed it. r²SCAN at 500 eV (PAW, Γ point, dipole correction) then relaxed it for up to 12 steps, towards 0.12 eV/Å. Atoms tagged 0 stayed where the potentials put them, and those tagged 2 moved as one body. The undoped stacks' and crystalline oxides' values were calculated beforehand in the DFT code, with the same PAW files. A threshold shift is the vacuum step of a blank, which is the same stack with a layer of HfO₂, less this stack's.", "check_against_measurements": "This method missed its check: for six elements, differences between mean shifts were 0.32 V off, where 0.25 was allowed and predicting no change gives 0.44. That supports a large change's direction, and not its size. The other quantities are unchecked. No measured shift was compared for Ca. No measured shift was compared for Ra.", "limits": "There is no silicon channel, gate metal or fixed charge, and the layer was put at the interface by hand. The potentials have no explicit long-range electrostatics. PET-MAD's energies favour large dipoles more than r²SCAN's do, so it probably exaggerates differences between layers. The slab's free faces can set its gap. The melt's height is fixed by an assumed volume for each oxide, which the added thickness mostly repeats.", "note": "This is one small glass. Its step scatters from glass to glass by 0.6 to 1.2 V, depending on the layer, so only the mean of many is a prediction. A state's shares are as the DFT code divides it among the atoms, and another division would give other shares.", "zero_of_the_shifts": "The blank only adds HfO₂ to HfO₂, which should shift nothing, yet its vacuum step lies 0.26 ± 0.05 V from that of the stack with no layer, for an unknown cause. So the zero of these shifts is unsure by about that much, and those from the blank were mostly more negative than the measured ones.", "threshold_shift_of_all_cells_V": {"mean": -1.107, "standard_error": 0.083, "cells": 127, "mean_from_the_stack_with_no_layer": -0.846}, "r2SCAN": {"vacuum_step_hafnia_less_silica_eV": -0.311, "slab_gap_eV": 4.091, "highest_filled_state_shares": {"O": 0.92, "Si": 0.0, "Hf": 0.04, "Ca": 0.01, "Ra": 0.03}, "lowest_empty_state_shares": {"O": 0.64, "Si": 0.2, "Hf": 0.04, "Ca": 0.08, "Ra": 0.04}, "threshold_shift_V": -1.544, "largest_force_left_eV_per_angstrom": 0.113, "dopants": {"Ca": {"effective_coordination_number": 4.6, "oxygen_bond_angstrom": 2.314, "share_of_its_oxygens_on_Si": 0.41, "share_of_its_oxygens_on_Hf": 0.64}, "Ra": {"effective_coordination_number": 4.88, "oxygen_bond_angstrom": 2.694, "share_of_its_oxygens_on_Si": 0.55, "share_of_its_oxygens_on_Hf": 0.45}}, "Si_O_Si_bridges": 44, "oxygens_on_one_Si": 8, "O_O_bonds": 0}, "structure_from_the_learned_potentials": {"cell_angstrom": [10.5, 10.5, 29.0], "elements": "O O O O O O O O O O Si O O Si O Si O Si Si Si O O Si O Si Si O O O O O O O O O Si Si Si Si O O O O Si Si Si Si O O O O O O Si O Si Si Si O Si Si O O O Si O O O O O O O Hf O O Hf O O O Hf Hf O Hf O Hf Hf Hf Hf O Hf O O Hf O O O Hf Hf Hf O O O O O O O O O O O O Hf Hf O Hf Hf O O O Hf O O Hf O O O O O Hf O O O O O O Hf O O Hf O O O O Hf O O O Ca O O Ra Ca Ca Ra Ca O Ca O O Ca", "tags": "0000001010011001100101110011100000010111111100110101001010111010101111111112112222111122112121221122222111122212112212111111212121221221221122221111111111111111", "positions_angstrom": [[5.554, 1.892, 6.241], [6.562, 4.452, 5.733], [10.26, 9.547, 7.679], [0.335, 1.472, 8.797], [4.855, 10.169, 7.606], [3.696, 0.195, 5.265], [9.175, 5.575, 10.741], [0.95, 10.071, 5.352], [1.203, 9.768, 13.234], [6.982, 8.707, 7.707], [5.445, 3.518, 6.536], [2.417, 5.285, 12.644], [6.842, 1.936, 13.139], [2.313, 3.588, 6.169], [0.058, 5.784, 7.944], [3.486, 7.356, 9.622], [10.157, 7.255, 12.498], [0.138, 5.9, 6.33], [1.889, 1.726, 8.401], [5.22, 2.386, 12.959], [4.656, 7.613, 8.511], [2.192, 7.159, 8.648], [9.477, 7.145, 11.084], [7.915, 3.678, 9.654], [2.177, 0.62, 5.725], [10.296, 10.442, 9.007], [5.102, 3.91, 12.376], [1.704, 1.464, 12.061], [9.014, 2.739, 11.672], [8.821, 9.131, 5.648], [3.919, 3.954, 6.078], [5.776, 3.847, 8.125], [0.394, 7.495, 5.98], [2.238, 0.575, 7.334], [6.264, 9.827, 5.465], [7.724, 9.646, 10.358], [7.304, 8.705, 6.093], [2.958, 1.913, 11.107], [0.855, 6.425, 9.156], [6.37, 8.853, 13.576], [8.675, 10.387, 9.311], [6.224, 5.469, 10.249], [3.34, 8.501, 10.719], [2.57, 4.986, 11.105], [7.601, 5.665, 6.176], [6.919, 4.729, 8.929], [8.229, 1.46, 12.304], [8.212, 8.211, 10.936], [7.612, 5.646, 7.798], [3.701, 5.933, 10.406], [9.173, 5.46, 5.729], [7.481, 0.253, 11.519], [2.057, 3.175, 7.717], [10.387, 9.056, 6.136], [0.368, 10.165, 10.577], [5.102, 0.3, 6.122], [6.03, 5.176, 11.871], [5.566, 8.991, 8.471], [1.221, 5.288, 10.246], [0.583, 0.22, 12.111], [8.477, 4.17, 11.102], [7.103, 7.134, 5.638], [4.426, 1.455, 11.751], [1.957, 2.213, 5.303], [5.332, 7.655, 13.856], [1.336, 4.87, 5.819], [6.123, 9.455, 9.939], [5.64, 6.443, 12.772], [2.948, 3.46, 10.827], [10.452, 7.57, 9.858], [2.838, 1.277, 9.64], [3.846, 8.223, 13.585], [3.242, 6.114, 19.556], [1.644, 4.757, 19.16], [8.418, 6.996, 20.016], [1.383, 7.352, 22.202], [7.0, 4.432, 17.838], [10.08, 6.996, 17.937], [8.383, 5.986, 23.678], [10.133, 4.687, 23.307], [4.885, 2.103, 22.206], [4.885, 5.984, 23.675], [10.089, 5.706, 19.562], [8.451, 1.68, 20.048], [1.271, 3.169, 17.966], [8.227, 8.28, 18.258], [6.631, 9.936, 23.304], [6.636, 4.69, 23.305], [10.133, 1.853, 18.007], [6.428, 0.676, 19.596], [6.632, 8.463, 21.913], [4.86, 1.997, 20.136], [1.382, 2.101, 22.207], [1.294, 7.14, 20.048], [1.382, 8.792, 23.728], [8.381, 0.734, 23.682], [3.048, 7.992, 15.913], [10.328, 0.652, 19.628], [10.131, 9.938, 23.306], [3.134, 3.213, 21.921], [10.133, 3.213, 21.919], [8.38, 8.793, 23.725], [4.886, 3.543, 23.732], [1.698, 10.021, 19.387], [1.364, 1.993, 20.037], [6.653, 6.929, 17.957], [9.937, 4.368, 17.92], [4.88, 0.734, 23.677], [10.133, 8.463, 21.915], [3.133, 8.464, 21.915], [2.923, 7.309, 17.871], [8.382, 7.351, 22.2], [6.585, 5.746, 16.271], [8.312, 5.99, 15.414], [4.882, 7.352, 22.201], [3.134, 4.687, 23.308], [4.94, 7.096, 20.145], [1.384, 5.982, 23.676], [9.866, 9.487, 18.661], [6.535, 5.724, 19.586], [5.193, 4.412, 15.801], [8.374, 4.469, 19.965], [1.092, 8.408, 18.332], [3.661, 9.867, 15.71], [8.384, 3.544, 23.732], [1.942, 6.616, 15.018], [10.13, 5.934, 21.72], [6.868, 1.805, 17.965], [8.383, 2.101, 22.207], [2.967, 2.018, 17.856], [1.382, 3.541, 23.735], [3.125, 0.685, 21.721], [1.296, 8.9, 16.426], [3.133, 5.936, 21.721], [10.129, 0.685, 21.722], [3.244, 0.858, 19.486], [4.882, 8.792, 23.728], [6.63, 0.686, 21.721], [8.416, 3.104, 18.498], [4.781, 10.396, 18.684], [1.38, 0.733, 23.68], [6.635, 5.935, 21.718], [6.636, 3.214, 21.918], [3.131, 9.939, 23.306], [7.487, 4.623, 12.3], [4.288, 2.09, 14.22], [9.603, 0.68, 12.837], [0.028, 5.568, 16.008], [7.839, 9.07, 16.517], [5.221, 7.155, 15.413], [5.973, 0.186, 15.995], [4.986, 3.207, 17.684], [1.912, 7.528, 12.748], [9.047, 8.525, 14.416], [4.803, 9.627, 11.906], [7.306, 9.492, 19.425], [3.206, 4.595, 14.68], [1.541, 3.721, 16.093], [4.698, 4.812, 19.152], [2.325, 0.751, 14.884]]}, "structure_after_r2SCAN": {"cell_angstrom": [10.5, 10.5, 29.0], "elements": "O O O O O O O O O O Si O O Si O Si O Si Si Si O O Si O Si Si O O O O O O O O O Si Si Si Si O O O O Si Si Si Si O O O O O O Si O Si Si Si O Si Si O O O Si O O O O O O O Hf O O Hf O O O Hf Hf O Hf O Hf Hf Hf Hf O Hf O O Hf O O O Hf Hf Hf O O O O O O O O O O O O Hf Hf O Hf Hf O O O Hf O O Hf O O O O O Hf O O O O O O Hf O O Hf O O O O Hf O O O Ca O O Ra Ca Ca Ra Ca O Ca O O Ca", "tags": "0000001010011001100101110011100000010111111100110101001010111010101111111112112222111122112121221122222111122212112212111111212121221221221122221111111111111111", "positions_angstrom": [[5.554, 1.892, 6.241], [6.562, 4.452, 5.733], [10.26, 9.547, 7.679], [0.335, 1.472, 8.797], [4.855, 10.169, 7.606], [3.696, 0.195, 5.265], [9.142, 5.736, 10.657], [0.95, 10.071, 5.352], [1.221, 9.939, 13.211], [6.982, 8.707, 7.707], [5.445, 3.518, 6.536], [2.394, 5.399, 12.714], [6.859, 2.122, 13.082], [2.313, 3.588, 6.169], [0.058, 5.784, 7.944], [3.452, 7.468, 9.606], [10.264, 7.347, 12.404], [0.138, 5.9, 6.33], [1.889, 1.726, 8.401], [5.234, 2.615, 12.951], [4.656, 7.613, 8.511], [2.187, 7.195, 8.611], [9.512, 7.289, 11.029], [7.927, 3.728, 9.685], [2.177, 0.62, 5.725], [10.296, 10.442, 9.007], [5.127, 4.113, 12.316], [1.639, 1.638, 11.965], [9.095, 2.928, 11.695], [8.821, 9.131, 5.648], [3.919, 3.954, 6.078], [5.776, 3.847, 8.125], [0.394, 7.495, 5.98], [2.238, 0.575, 7.334], [6.264, 9.827, 5.465], [7.714, 9.775, 10.342], [7.304, 8.705, 6.093], [2.936, 2.088, 11.091], [0.839, 6.496, 9.137], [6.434, 9.145, 13.278], [8.67, 10.431, 9.243], [6.221, 5.539, 10.195], [3.307, 8.704, 10.589], [2.546, 5.136, 11.169], [7.601, 5.665, 6.176], [6.919, 4.729, 8.929], [8.238, 1.646, 12.224], [8.268, 8.389, 10.98], [7.612, 5.646, 7.798], [3.667, 6.121, 10.507], [9.173, 5.46, 5.729], [7.468, 0.52, 11.354], [2.057, 3.175, 7.717], [10.387, 9.056, 6.136], [0.349, 10.21, 10.585], [5.102, 0.3, 6.122], [6.081, 5.349, 11.833], [5.566, 8.991, 8.471], [1.201, 5.435, 10.298], [0.58, 0.362, 12.086], [8.517, 4.323, 11.092], [7.103, 7.134, 5.638], [4.38, 1.664, 11.809], [1.957, 2.213, 5.303], [5.483, 7.933, 13.71], [1.336, 4.87, 5.819], [6.13, 9.501, 9.922], [5.762, 6.635, 12.724], [2.941, 3.629, 10.796], [10.418, 7.683, 9.74], [2.876, 1.39, 9.64], [3.953, 8.363, 13.461], [3.596, 6.735, 19.526], [1.989, 5.383, 19.161], [8.782, 7.634, 19.963], [1.741, 8.001, 22.16], [7.299, 5.003, 17.863], [10.456, 7.603, 17.864], [8.74, 6.635, 23.636], [10.491, 5.336, 23.265], [5.243, 2.752, 22.163], [5.243, 6.632, 23.632], [10.431, 6.345, 19.531], [8.8, 2.301, 20.028], [1.597, 3.766, 18.0], [8.615, 8.89, 18.144], [6.989, 10.584, 23.262], [6.993, 5.339, 23.263], [10.467, 2.448, 17.992], [6.786, 1.258, 19.544], [6.989, 9.112, 21.87], [5.217, 2.615, 20.083], [1.74, 2.75, 22.164], [1.65, 7.794, 20.001], [1.739, 9.441, 23.685], [8.738, 1.382, 23.639], [3.386, 8.403, 15.811], [10.673, 1.242, 19.593], [10.488, 10.586, 23.263], [3.492, 3.861, 21.878], [10.491, 3.862, 21.877], [8.738, 9.441, 23.682], [5.244, 4.192, 23.689], [2.052, 10.628, 19.343], [1.701, 2.602, 20.006], [7.042, 7.518, 17.875], [10.275, 4.97, 17.942], [5.237, 1.382, 23.635], [10.491, 9.111, 21.873], [3.49, 9.113, 21.873], [3.278, 7.855, 17.806], [8.74, 8.0, 22.158], [6.846, 6.225, 16.261], [8.541, 6.356, 15.359], [5.24, 8.0, 22.158], [3.492, 5.336, 23.265], [5.295, 7.739, 20.096], [1.741, 6.631, 23.633], [10.253, 10.081, 18.61], [6.887, 6.373, 19.547], [5.431, 4.9, 15.838], [8.715, 5.098, 19.958], [1.473, 9.016, 18.263], [4.096, 10.192, 15.367], [8.741, 4.193, 23.689], [2.15, 7.053, 15.05], [10.488, 6.583, 21.677], [7.233, 2.378, 17.921], [8.741, 2.749, 22.164], [3.285, 2.6, 17.845], [1.74, 4.19, 23.692], [3.483, 1.334, 21.678], [1.783, 9.595, 16.377], [3.491, 6.585, 21.678], [10.486, 1.334, 21.679], [3.594, 1.452, 19.473], [5.24, 9.44, 23.686], [6.988, 1.334, 21.678], [8.747, 3.71, 18.504], [5.112, 10.986, 18.663], [1.738, 1.381, 23.637], [6.992, 6.584, 21.675], [6.993, 3.863, 21.875], [3.489, 10.587, 23.263], [7.528, 4.783, 12.281], [4.376, 2.475, 14.275], [9.573, 0.81, 12.759], [0.277, 6.043, 15.964], [8.287, 9.667, 16.412], [5.525, 7.604, 15.316], [6.301, 0.716, 15.912], [5.317, 3.744, 17.759], [1.954, 7.692, 12.803], [9.01, 8.802, 14.154], [4.728, 9.846, 11.832], [7.701, 10.106, 19.327], [3.439, 4.873, 14.707], [1.78, 4.252, 16.12], [5.044, 5.442, 19.139], [2.428, 0.917, 15.063]]}, "run_times": ["melt and quench of 2 cells with the learned potential PET-MAD, 64 runs (160 atoms): 3,443 to 6,582 s each on 4 vCPUs (AMD EPYC, Intel Xeon).", "r²SCAN relaxation, 127 runs (160 atoms): 231 to 2,718 s each on 16 vCPUs (AMD EPYC, Intel Xeon).", "HSE06 single point, 4 runs (160 atoms): 812 to 946 s each on 16 vCPUs (Intel Xeon)."]}